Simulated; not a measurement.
{"formula": "Nb6Fe7", "space_group": "R-3m", "property": "Bader charges", "method": {"name": "r²SCAN, with Bader's analysis of the density", "program": "our DFT code", "known_error": "In our tests on over 100 crystals, our DFT code's and VASP's mean charges of an element differed by 0.01 e in the median, and by about 0.3 e at most, in perchlorates, where our DFT code's match a calculation with all the electrons."}, "notes": ["Sites are numbered by element in the order of the structure's list, and are given only where an element's atoms differ by 0.05 e or more.", "A Bader charge is not an oxidation state: in a salt it's usually smaller, and in an alloy it also counts how the atoms share the space.", "Our own script averages the atoms' charges, and gives any maximum of the density on a bond between two like atoms of a non-metal or metalloid to those atoms.", "Electrons between the atoms, as in an electride, count as an atom's unless the density has a maximum there.", "The remaining notes are on the crystal's structure and ground state.", "r²SCAN can give a metal moments that are too large, or that the real one lacks, and can choose the wrong order."], "structure": {"cell": {"a": 4.924, "c": 26.892}, "sites": [["Nb", "6c", 0, 0, 0.1683], ["Nb", "6c", 0, 0, 0.3491], ["Nb", "6c", 0, 0, 0.4528], ["Fe", "3a", 0, 0, 0], ["Fe", "18h", 0.1673, 0.8327, 0.9252]], "relaxed_in": "r²SCAN", "starting_structure": "a calculated one from the Materials Project"}, "values": {"mean_charges_e": {"Nb": 0.57, "Fe": -0.49}, "charges_of_unlike_sites_e": {"Nb1": 0.46, "Nb2": 0.8, "Nb3": 0.46, "Fe1": -0.34, "Fe2": -0.52}, "mean_basin_volumes_Å3": {"Nb": 15.7, "Fe": 13.4}}, "ground_state": {"method": "r²SCAN", "program": "our DFT code", "energy_above_hull_meV_per_atom": 0, "magnetic_order": "antiferromagnetic"}, "run_times": {"this_property": ["Our DFT code, r²SCAN single point with Bader charges (26 atoms, 256 k-points, spin-polarised): 2.4 min on 16 vCPUs (AMD EPYC)."]}}